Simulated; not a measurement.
{"step": "IrF6* + Al* → IrF5* + AlF*", "covered_by": "Al*, 12 in the cell, or 11.6 a nm²", "face": "Ir(111)", "about": "Part of a network of reactions for the thermal atomic layer deposition of Ir on itself. The slab was cut from the crystal at rev-vdW-DF2's lattice (a = 3.859 Å), and is 11.1 Å thick, with its lowest 67% of atoms held. In rev-vdW-DF2's tests of this slab with Cl, CO and an adatom, a finer k-mesh than the energies' moved an energy of adsorption by up to 0.02 eV (1.0%), a wider cell (where the site was the same) by 0.05 eV (2.3%), and more held layers by 0.06 eV (2.9%), where the percentages are of those energies' mean size.", "method": "Plane-wave PAW DFT in our DFT code. rev-vdW-DF2 made the structures and vibrations, from starts that learned potentials proposed, and r²SCAN+rVV10, optB88-vdW and RPBE are single points on those structures. optB88-vdW is close kin to rev-vdW-DF2, so their agreement shows little. RPBE has no dispersion, so it binds large fragments too weakly, to the slab and to each other. A star marks what is adsorbed. Energies are electronic, with no zero-point energy unless they say so. PET-MAD ran with D3 dispersion. The slab is Ir96, with its lowest 64 atoms held, in a cell of 1.03 nm² by 30 Å, with a dipole correction. Its k-mesh is 2×2 shifted for structures and 3×3 shifted for energies, which are extrapolated from a Gaussian smearing of 0.2 eV. Each energy had a search for lower electronic states. rev-vdW-DF2's also tested for a magnet, and the other methods have spin only where it found one. In a bond or a structure the slab's atoms are marked (s) and the layer's (l), and z is from the slab's highest atom under the layer alone. Atoms count as bonded within 1.22 times the sum of their covalent radii plus 0.1 Å, and hollows of different stacking aren't told apart. Wavenumbers are with the slab held still, so by the reduced mass the stretch of a bond to one of its atoms is too low, by up to about half where that atom is much the lighter. The layer is held still too, so the stretch of a heavy atom's bond to one of its light atoms can be several times too low. The layer serves as the surface. Its atoms stay near their places in the lowest arrangement found in which all touch the slab, and none of the slab's moves by over about 1.8 Å. Each energy is taken against that layer alone. Whatever the equation names is added to the whole layer. Whether such a layer would form, or last at a process's temperature, isn't tested here. Each reactant and product is at its lowest found, in a cell of its own with the whole layer.", "the_layer_alone_in_rev-vdW-DF2": {"copies_by_their_bonds": {"Al to 3 Ir": 12}, "contacts_of_bonding_length_between_copies": {"Al–Al": 24}}, "search": "The learned potential PET-MAD began 36 scans and 80 guesses with the bonds half made, and refined the lowest.", "known_errors": ["Against 15 barriers of small molecules on Ru, Rh, Ir and NiAl, derived from measurements (three are those of functionals that match molecular beams, one of them RPBE), the mean absolute error was 0.41 eV (46% of the mean size) in rev-vdW-DF2, 0.50 (55%) in r²SCAN+rVV10, 0.35 (39%) in optB88-vdW and 0.16 (18%) in RPBE. On average rev-vdW-DF2 put the 7 from the gas 0.56 eV (77%) too low, the 5 splittings on the surface 0.29 eV (31%) too low and the 3 recombinations 0.28 eV (22%) too high. In rev-vdW-DF2, 29 differences between them of over 0.2 eV (0.87 on average) were 58% off, and 86% had the right sign. So rev-vdW-DF2 missed our pass mark (0.2 eV and 25%, with differences under 50% off and 85% right in sign). RPBE met it. Trends between faces are barely tested. No measured case had a halogen, a precursor or a large ligand, or was on Mo or a silicide.", "In all 26 whole reactions that were checked against tabulated enthalpies (of metal halides, carbonyls and RuO₄), all four methods put the way from the gaseous precursor to the film too far uphill, by a mean 1.6 to 1.9 eV a molecule (47% to 57% of the mean size). Their spread doesn't show this error, and how it's shared among the steps is unknown.", "That check is of clean faces. Among spectators only two values were checked, water's binding among O on Ru and CO's barrier to burning among O on Rh (with 0.44 of a layer, against the measured 0.5), and the mean absolute error was 0.18 eV (20% of the mean size) in rev-vdW-DF2, 0.33 (37%) in r²SCAN+rVV10, 0.18 (21%) in optB88-vdW and 0.27 (30%) in RPBE. These are too few for a pass.", "A lower arrangement may exist. A fragment that is no step's reactant has seldom had such a start.", "Of 161 random states and tops on covered faces, a search twice as long from another seed found one lower by over 0.1 eV for 29 (18%), by 1.12 eV at most, and only a higher one for 25. It found one for 1 of the 2 that had none.", "In 14 random cases with no spin in the narrower cells, VASP's r²SCAN+rVV10 gave the saddles' heights over their two ends within 0.008 eV of this program's on average (1.0% of their mean size), and 0.04 eV at worst."], "outcome": "Its barrier is unknown, which doesn't show that the step is slow. The search with the potential found no path from these reactants to these products.", "notes": ["The equation's Al* is a further atom on the whole layer, which is often bound more weakly than the layer's own, and its coverage isn't the layer's. Handing the same piece to the layer's own atoms is another step, the plain splitting.", "IrF6* is bound differently on the clean face (F to 1 Ir (×3)), so the two faces' values are of unlike states."], "doubts": ["Some of these results are doubtful; see the notes after them."], "notes_on_the_results": {"doubts": ["IrF6* moves an atom of the slab or the layer by 1.16 Å, so it doesn't simply lie on the face as that was cut.", "In rev-vdW-DF2 1 of 3 starts of IrF6* didn't stay as they were. The lowest of those became IrF3* + 3 F*, 5.79 eV below the given state, which may be short-lived.", "On PET-MAD 105 of 112 starts of IrF6* broke up, so it may split as it lands. Its state is only the lowest that stayed whole.", "Al* moves an atom of the slab or the layer by 1.57 Å, so it doesn't simply lie on the face as that was cut."]}, "run_times": ["a search for a fragment's layers with the learned potential PET-MAD (116 atoms): 816 s on 16 vCPUs (AMD EPYC).", "anneals by molecular dynamics, and relaxations with a learned potential, and not DFT (108 atoms): 103 s on one shared H100.", "relaxations with a learned potential, and not DFT (108 atoms): 1 s on one shared H100.", "rev-vdW-DF2 relaxation of a slab in our DFT code, 4 runs (108 atoms): 67 to 76 s each on 16 vCPUs (AMD EPYC).", "rev-vdW-DF2 single point on a slab in our DFT code, with a search for lower electronic states (108 atoms): 500 s on 16 vCPUs (AMD EPYC).", "a search for a fragment's poses with the learned potential PET-MAD (115 atoms): 2,521 s on 16 vCPUs (AMD EPYC).", "a search for a step's saddles with the learned potential PET-MAD (116 atoms): 5,382 s on 16 vCPUs (Intel Xeon)."]}